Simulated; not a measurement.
{"formula": "ZrGeTe4", "space_group": "Cmc2_1", "property": "spontaneous polarisation and its reversal", "method": {"name": "r²SCAN+rVV10, with a search for a non-polar structure from which the Berry phase could be followed, at 0 K", "program": "The DFT code, with our own scripts for that search", "known_error": "The error of these figures isn't known, since our tests against measurement counted no such run."}, "notes": ["Of two far references that were found, DFT was given only the one that a learned potential, PET-OMat, chose after relaxing each itself. No value here is the potential's.", "References were sought only in the crystal's primitive cell. An antipolar order that needs a larger cell wasn't tried, and could lie far lower, even below the crystal.", "The search can miss a real ferroelectric, as in our tests it did NaNO₂, which reverses by turning its groups.", "The values leave out spin–orbit coupling."], "caution": "Some of these results are doubtful; see the notes after them.", "structure": {"cell": {"a": 4.007, "b": 16.194, "c": 11.078}, "sites": [["Zr", "4a", 0, 0.1529, 0], ["Ge", "4a", 0, 0.2716, 0.1911], ["Te", "4a", 0, 0.1208, 0.7264], ["Te", "4a", 0, 0.2217, 0.4233], ["Te", "4a", 0, 0.3994, 0.6859], ["Te", "4a", 0, 0.4815, 0.4698]], "relaxed_in": "r²SCAN+rVV10", "starting_structure": "a measured one from the Crystallography Open Database"}, "values": {"spontaneous_polarisation_μC_per_cm2": null, "switching_barrier_upper_bound_meV_per_atom": null, "polar_well_depth_upper_bound_meV_per_atom": null, "ideal_switching_field_upper_bound_MV_per_cm": null}, "ground_state": {"method": "r²SCAN+rVV10", "program": "dft", "energy_above_hull_meV_per_atom": 0, "magnetic_order": "none"}, "notes_on_the_results": {"notes": ["This run failed a check, so its figures are only in these notes, as calculated, and aren't given as values. The non-polar structure that was found is so distant that, without a firm path to it, it says little of the polar well.", "No polarisation or barrier is given. The reference is a non-polar structure halfway to the reversed crystal, but it has no gap, or one under 0.15 eV, in r²SCAN+rVV10 (whose gaps are usually too narrow). Each atom is taken straight to a nearby place of its kind in the reversed copy, so routes on which a group turns far, and most on which layers slide, aren't tried.", "Relaxed with its symmetry held, the reference has space group Cmcm, and came out 197 meV per atom above the crystal.", "With its own axes and origin, it has a = 3.872 Å, b = 15.218 Å and c = 12.159 Å, with Zr at 4c (0, 0.3794, 0.25), Ge at 4a (0, 0, 0), Te at 4c (0, 0.0213, 0.25), Te at 4c (0, 0.7431, 0.25) and Te at 8f (0, 0.3612, 0.0135).", "The search found only far references, which take a large shear, or a shift of over 1.2 Å for some atom or 0.56 Å as a root mean square. A real crystal may well not switch by so long a route.", "The remaining notes are on the crystal's structure and ground state.", "In r²SCAN+rVV10, a gap as narrow as this crystal's is often half the real one, or less."]}, "run_times": {"this_property": ["The learned potential PET-OMat, screening of polarisation-switching paths (12 atoms, 2 paths): 12 s on 4 vCPUs (AMD EPYC).", "r²SCAN+rVV10 relaxation, 3 runs (12 atoms): from 26 s (120 k-points, 8 steps) to 35 s (81 k-points, 14 steps) on 16 vCPUs (AMD EPYC), summing to 89 s.", "Together these used 25 vCPU-minutes."]}}